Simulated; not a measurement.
{"formula": "C10H10N2O2", "space_group": "P2_1/c", "property": "band gap", "method": {"name": "HSE06, without phonons or spin–orbit coupling, but for the values that name the coupling", "program": "dft", "known_error": ""}, "notes": ["Coordinates of k are in the reciprocal axes of the conventional cell."], "caution": "The crystal's structure or ground state is in some doubt; see the notes after the results.", "structure": {"cell": {"a": 8.679, "b": 7.658, "c": 6.788, "beta": 89.71}, "sites": [["C", "4e", 0.0578, 0.1584, 0.0367], ["C", "4e", 0.1302, 0.008, 0.1032], ["C", "4e", 0.351, 0.5246, 0.0757], ["C", "4e", 0.4134, 0.6433, 0.9407], ["C", "4e", 0.4389, 0.1185, 0.6344], ["H", "4e", 0.1039, 0.2126, 0.5674], ["H", "4e", 0.1618, 0.6586, 0.1172], ["H", "4e", 0.2367, 0.0139, 0.1861], ["H", "4e", 0.3463, 0.7553, 0.894], ["H", "4e", 0.3922, 0.209, 0.7423], ["O", "4e", 0.2068, 0.5422, 0.1521], ["N", "4e", 0.0723, 0.6496, 0.5664]], "relaxed_in": "r²SCAN+rVV10", "starting_structure": "a measured one from the Crystallography Open Database"}, "values": {"band_gap_eV": 2.9, "gap_type": "direct", "valence_top_at": "zone-boundary point k = (0.5, 0.5, 0.5)", "conduction_bottom_at": "zone-boundary point k = (0.5, 0.5, 0.5)", "least_direct_gap_eV": 2.9, "band_gap_with_spin_orbit_eV": 2.9}, "ground_state": {"method": "r²SCAN+rVV10", "program": "dft", "energy_above_hull_meV_per_atom": 230, "band_gap_eV": 1.95, "magnetic_order": "none"}, "notes_on_the_results": {"notes": ["Spin–orbit coupling doesn't change the gap in r²SCAN on this structure, and so is taken not to change HSE06's.", "The remaining notes are on the crystal's structure and ground state.", "Its volume ends 5% smaller than in the measured structure from which it began. The calculation leaves out thermal and zero-point expansion.", "Another structure of this formula, in space group P2_12_12_1, made of separate C₅H₅ON molecules, lies 56 meV per atom below the crystal."]}, "run_times": {"this_property": ["HSE06 single point with band energies (48 atoms, 24 k-points, bands at 4 k-points): 26 s on 16 vCPUs (AMD EPYC).", "r²SCAN single point, 2 runs (48 atoms): 4 s (24 k-points) and 12 s (96 k-points) on 16 vCPUs (AMD EPYC).", "r²SCAN single point with band energies, 3 runs (48 atoms, 24 k-points): from 5 s (bands at 10 k-points) to 13 s (bands at 70 k-points) on 16 vCPUs (AMD EPYC), summing to 28 s.", "r²SCAN+SOC single point with band energies (48 atoms, 24 k-points, with a search for the band edges over many further k-points): 10 s on 16 vCPUs (AMD EPYC).", "Together these used 21 vCPU-minutes.", "Of these, the runs added for a study of the band edges with spin–orbit coupling (methods run: r²SCAN, r²SCAN+SOC) used 14 vCPU-minutes.", "A calculation may also rest on runs that weren't added for it."]}}